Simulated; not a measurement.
{"formula": "Rb2PbCd2Se4", "space_group": "C2/m", "property": "effective masses", "method": {"name": "r²SCAN+rVV10 without spin–orbit coupling or phonons, as the bare bands' conductivity masses, averaged over each edge's carriers at 300 K", "program": "The DFT code and BoltzTraP2 26.3.1", "known_error": "In our tests against HSE06 with spin–orbit coupling, r²SCAN's mean masses were 8% off for the electrons of 12 semiconductors and 13% off for the holes of nine, which were mostly too light."}, "notes": ["A carrier's mass is the harmonic mean over directions.", "The distance to the next band is the least at one k-point, among the states within 0.1 eV of the edge.", "Spin–orbit coupling on its heavy atoms can change the masses markedly.", "Coordinates of k are in the reciprocal axes of the conventional cell."], "caution": "Some of these results are doubtful; see the notes after them.", "structure": {"cell": {"a": 16.447, "b": 4.371, "c": 8.15, "beta": 109.4}, "sites": [["Rb", "4i", 0.1252, 0, 0.543], ["Pb", "2a", 0, 0, 0], ["Cd", "4i", 0.3305, 0, 0.0188], ["Se", "4i", 0.208, 0, 0.1873], ["Se", "4i", 0.4816, 0, 0.2511]], "relaxed_in": "r²SCAN+rVV10", "starting_structure": "a calculated one from the Alexandria database"}, "values": {"electron_mass_mₑ": 0.45, "electron_masses_by_direction_mₑ": {"along b": 0.26, "at 21° from c": 0.54, "at 11° from [101]": 0.96}, "electron_density_of_states_mass_mₑ": 0.63, "effective_density_of_conduction_states_at_300_K_per_cm3": 1.3e+19, "conduction_bottom_at": "Γ", "distance_to_the_next_conduction_band_eV": 0.54, "hole_mass_mₑ": 1.0, "hole_masses_by_direction_mₑ": {"along b": 0.57, "along c": 0.88, "normal to the bc plane": 21}, "hole_density_of_states_mass_mₑ": 3.0, "effective_density_of_valence_states_at_300_K_per_cm3": 1.3e+20, "valence_top_at": "near k = (0.97, 0.18, −0.5)", "distance_to_the_next_valence_band_eV": 0.78}, "ground_state": {"method": "r²SCAN+rVV10", "program": "dft", "energy_above_hull_meV_per_atom": 7, "magnetic_order": "none"}, "notes_on_the_results": {"notes": ["With spin–orbit coupling the conduction bottom is at a point near k = (0.17, 0, 0.04), so the electrons' masses may differ from these.", "The remaining notes are on the crystal's structure and ground state.", "Spin–orbit coupling narrows the gap in r²SCAN+rVV10 little, if at all. In our tests on such compounds of Pb, Bi or Po, that gap was typically 20 to 30% narrower than HSE06's, which may itself be too wide."]}, "run_times": {"this_property": ["r²SCAN+rVV10 single point with band energies, 6 runs (9 atoms, 36 k-points): from 8 s (bands at 58 k-points) to 34 s (bands at 320 k-points) on 16 vCPUs, summing to 1.8 min.", "r²SCAN+rVV10 single point with band energies (9 atoms, 36 k-points, bands at 2 k-points): 11 s on 4 vCPUs (Intel Xeon).", "BoltzTraP2, band interpolation and Boltzmann transport (9 atoms, 2 bands, 695 irreducible k-points): 23 s on 4 vCPUs (AMD EPYC).", "Together these used 32 vCPU-minutes."]}}